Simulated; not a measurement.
{"material": "amorphous Y₀.₇Si₀.₃O₁.₆₅ on monolayer MoS₂", "family": "amorphous insulators on monolayer channels", "design": {"channel": "MoS2", "host": "Y", "guest": "Si", "share": 0.3, "nitrogen": 0}, "what": "one cell of amorphous Y₀.₇Si₀.₃O₁.₆₅", "formula": "Y28O66Si12", "method": "Quenched from the melt with the learned potential PET-MAD, which also gave the vibrations, and relaxed with its cell in r²SCAN (our DFT code). The gap with vibrations is from one snapshot, so its difference from the gap at rest is noisy. A gap is at Γ. It passes over one filled level for every 20 anions, and up to as many empty ones that are spread over fewer than ten atoms. The optical permittivity is from r²SCAN in VASP.", "check_against_measurements": {"summary": "This method failed its check, against 20 barriers for holes by photoemission on MoS₂ and WS₂ of one or more layers. A change of insulator was 1.31 eV off (root mean square), where 0.5 was allowed and predicting no change gives 1.28. The values were 1.0 eV off, and the worst, one each of TiO₂ and ZnO, 2.5 eV. Three changes of channel on silica were 0.95 eV off, against 0.57. Six conduction edges by internal photoemission were from 0.4 eV too low to 1.4 eV too high. These figures are from before hydrogen was tethered to the anions in the melt. The channel's gap, which the barrier for electrons subtracts, is unchecked, as are the density, the permittivity and the bonds.", "properties": {}}, "caveats": ["By our own rule, a cell is partly crystallised if its cations' strongest Bragg peak is over half a perfect crystal's. Glassy ones have 0.15 to 0.4 of it, and some lie between.", "The hybrid's gaps of these glasses can miss those of real films by about 2 eV either way. Silica's is 9.9 eV against a measured 8.9 (Afanas'ev and Stesmans, 2000)."], "quench_ps": 14.4, "partly_crystallised": false, "density_g_cm3": 4.316, "optical_permittivity_zz": 3.286, "gap_ev": {"r2scan": 4.492, "hse06": 5.485, "dielectric_dependent_pbe0": 6.719, "dielectric_dependent_pbe0_with_vibrations": 6.627}, "cations": {"Si": {"anions_around": 4.0, "median_bond_angstrom": 1.626}, "Y": {"anions_around": 6.464, "median_bond_angstrom": 2.315}}, "largest_force_left_ev_angstrom": 0.017, "structure_from_learned_potential": {"lattice_angstrom": [[11.427, 0.0, 0.0], [0.0, 11.427, 0.0], [0.0, 0.0, 11.427]], "sites_fractional": [["Y", 0.0177, 0.4937, 0.305], ["Y", 0.3279, 0.9273, 0.8609], ["Si", 0.5896, 0.1243, 0.2248], ["Y", 0.4476, 0.1903, 0.9748], ["O", 0.8622, 0.4246, 0.3791], ["Y", 0.2496, 0.4457, 0.5424], ["Y", 0.2201, 0.3753, 0.831], ["Y", 0.271, 0.6976, 0.0889], ["O", 0.6067, 0.1954, 0.3444], ["O", 0.8186, 0.784, 0.3165], ["O", 0.4568, 0.0856, 0.52], ["Y", 0.2833, 0.6512, 0.773], ["O", 0.9341, 0.5825, 0.9189], ["Y", 0.8112, 0.4637, 0.0525], ["O", 0.1761, 0.5529, 0.9471], ["O", 0.2865, 0.64, 0.2899], ["O", 0.7879, 0.0184, 0.4011], ["O", 0.6876, 0.5659, 0.9616], ["O", 0.6748, 0.5964, 0.3623], ["Y", 0.6709, 0.3921, 0.3658], ["O", 0.1694, 0.5088, 0.7076], ["Si", 0.0486, 0.5767, 0.0038], ["O", 0.0904, 0.2751, 0.9124], ["O", 0.7687, 0.2297, 0.9043], ["O", 0.3091, 0.0578, 0.0236], ["Y", 0.3851, 0.9054, 0.2851], ["Y", 0.7205, 0.8984, 0.1341], ["Y", 0.661, 0.1144, 0.5097], ["O", 0.0658, 0.4681, 0.4932], ["Si", 0.18, 0.1385, 0.6525], ["Si", 0.7551, 0.6648, 0.2665], ["O", 0.4026, 0.5434, 0.6329], ["O", 0.0866, 0.0994, 0.0916], ["O", 0.8268, 0.012, 0.6268], ["O", 0.3382, 0.2794, 0.4662], ["O", 0.3156, 0.3444, 0.0418], ["Si", 0.2028, 0.7039, 0.3847], ["O", 0.9969, 0.8066, 0.5459], ["O", 0.2235, 0.8451, 0.396], ["Y", 0.8184, 0.8488, 0.5084], ["Si", 0.3394, 0.1377, 0.4544], ["O", 0.72, 0.1172, 0.1507], ["O", 0.4011, 0.2898, 0.7893], ["O", 0.121, 0.7609, 0.7512], ["Si", 0.4162, 0.4456, 0.005], ["Si", 0.9121, 0.0852, 0.3776], ["O", 0.8999, 0.8793, 0.0862], ["Y", 0.9787, 0.8264, 0.9019], ["O", 0.5302, 0.3712, 0.9712], ["O", 0.5836, 0.6467, 0.7571], ["Y", 0.3651, 0.3123, 0.2679], ["O", 0.8689, 0.5465, 0.6343], ["O", 0.6513, 0.8592, 0.9633], ["O", 0.1779, 0.3661, 0.2656], ["O", 0.9461, 0.161, 0.5003], ["Y", 0.1137, 0.2929, 0.1028], ["Y", 0.4542, 0.1368, 0.7045], ["O", 0.4318, 0.779, 0.1528], ["O", 0.202, 0.8952, 0.1559], ["O", 0.7079, 0.3904, 0.7478], ["O", 0.0049, 0.9891, 0.3446], ["O", 0.8496, 0.5835, 0.2003], ["O", 0.7303, 0.3427, 0.1863], ["Y", 0.0345, 0.6305, 0.6215], ["O", 0.0712, 0.6793, 0.3317], ["Y", 0.5215, 0.4585, 0.7616], ["Si", 0.1822, 0.001, 0.0588], ["O", 0.6467, 0.8714, 0.6065], ["O", 0.483, 0.4417, 0.3262], ["O", 0.3488, 0.8247, 0.6821], ["O", 0.4864, 0.0382, 0.8559], ["O", 0.8839, 0.9894, 0.8633], ["Y", 0.4897, 0.6324, 0.2823], ["O", 0.6499, 0.1597, 0.7119], ["Si", 0.8112, 0.2278, 0.1762], ["Si", 0.9245, 0.1094, 0.6327], ["O", 0.7185, 0.2923, 0.5217], ["Y", 0.5002, 0.7441, 0.5952], ["O", 0.0543, 0.0708, 0.6788], ["Y", 0.172, 0.8726, 0.5864], ["O", 0.4685, 0.7744, 0.4092], ["O", 0.8899, 0.1916, 0.288], ["O", 0.0208, 0.4711, 0.0976], ["Y", 0.7725, 0.6027, 0.7892], ["O", 0.1783, 0.277, 0.6571], ["O", 0.3792, 0.5081, 0.8805], ["Y", 0.0137, 0.838, 0.2291], ["O", 0.6563, 0.7128, 0.1716], ["O", 0.4265, 0.5528, 0.0964], ["O", 0.2692, 0.0703, 0.7376], ["O", 0.2118, 0.6601, 0.5203], ["Y", 0.8946, 0.3783, 0.552], ["O", 0.8358, 0.7778, 0.7721], ["O", 0.9092, 0.2641, 0.0816], ["Si", 0.7412, 0.255, 0.7702], ["O", 0.4944, 0.1992, 0.154], ["O", 0.3608, 0.7512, 0.9256], ["Y", 0.552, 0.7007, 0.99], ["O", 0.222, 0.0839, 0.5242], ["O", 0.3385, 0.1041, 0.319], ["O", 0.5629, 0.9868, 0.2357], ["Y", 0.7185, 0.9272, 0.7907], ["O", 0.8799, 0.2233, 0.7104], ["O", 0.142, 0.9362, 0.9368], ["Y", 0.9469, 0.1497, 0.9272], ["O", 0.0685, 0.7051, 0.0654]]}, "structure_after_r2scan": {"lattice_angstrom": [[11.276, 0.086, 0.02], [0.086, 11.244, -0.042], [0.02, -0.042, 11.78]], "sites_fractional": [["Y", 0.0202, 0.4968, 0.3072], ["Y", 0.3191, 0.9222, 0.8581], ["Si", 0.5842, 0.1312, 0.2279], ["Y", 0.4568, 0.1809, 0.9726], ["O", 0.8652, 0.4262, 0.3792], ["Y", 0.2493, 0.4475, 0.5482], ["Y", 0.2126, 0.3639, 0.8322], ["Y", 0.272, 0.6951, 0.0913], ["O", 0.6019, 0.2088, 0.3418], ["O", 0.8213, 0.8009, 0.3013], ["O", 0.463, 0.095, 0.5176], ["Y", 0.2917, 0.6444, 0.775], ["O", 0.935, 0.5791, 0.9245], ["Y", 0.8103, 0.4707, 0.0575], ["O", 0.1755, 0.5446, 0.9532], ["O", 0.2862, 0.6496, 0.2886], ["O", 0.7771, 0.0281, 0.3987], ["O", 0.6869, 0.5744, 0.9695], ["O", 0.6803, 0.6147, 0.3633], ["Y", 0.6718, 0.4074, 0.3639], ["O", 0.1679, 0.5088, 0.7117], ["Si", 0.048, 0.5749, 0.0089], ["O", 0.0891, 0.2527, 0.9157], ["O", 0.7635, 0.1592, 0.8888], ["O", 0.3206, 0.0476, 0.0237], ["Y", 0.3828, 0.9081, 0.288], ["Y", 0.7215, 0.9099, 0.1324], ["Y", 0.6596, 0.1412, 0.5085], ["O", 0.0643, 0.4742, 0.4944], ["Si", 0.1771, 0.1347, 0.6444], ["Si", 0.7569, 0.6768, 0.2633], ["O", 0.4026, 0.5337, 0.6355], ["O", 0.1016, 0.1023, 0.1114], ["O", 0.8147, 0.0148, 0.6208], ["O", 0.3373, 0.2887, 0.4601], ["O", 0.3147, 0.3385, 0.0336], ["Si", 0.1994, 0.7104, 0.3838], ["O", 0.9905, 0.8072, 0.5524], ["O", 0.2213, 0.8528, 0.4], ["Y", 0.8133, 0.8539, 0.4987], ["Si", 0.3441, 0.1451, 0.4521], ["O", 0.7147, 0.1237, 0.1539], ["O", 0.395, 0.2731, 0.7948], ["O", 0.1268, 0.7644, 0.7539], ["Si", 0.4155, 0.4405, 0.9997], ["Si", 0.9042, 0.0907, 0.3759], ["O", 0.9061, 0.9255, 0.0814], ["Y", 0.9898, 0.8133, 0.8915], ["O", 0.5333, 0.3645, 0.9667], ["O", 0.5826, 0.6269, 0.7543], ["Y", 0.3667, 0.3204, 0.2676], ["O", 0.8682, 0.5415, 0.6422], ["O", 0.6591, 0.8661, 0.9657], ["O", 0.179, 0.3721, 0.2583], ["O", 0.93, 0.167, 0.4974], ["Y", 0.1163, 0.2967, 0.0974], ["Y", 0.45, 0.121, 0.7036], ["O", 0.4326, 0.781, 0.1523], ["O", 0.2072, 0.8927, 0.1588], ["O", 0.72, 0.3797, 0.7897], ["O", 0.9997, 0.9906, 0.3503], ["O", 0.8517, 0.5891, 0.2028], ["O", 0.7299, 0.3526, 0.1883], ["Y", 0.031, 0.6308, 0.626], ["O", 0.0676, 0.6891, 0.3285], ["Y", 0.5242, 0.4382, 0.7621], ["Si", 0.1926, 0.0009, 0.0664], ["O", 0.6576, 0.8461, 0.6127], ["O", 0.4824, 0.4542, 0.3263], ["O", 0.3545, 0.8167, 0.6836], ["O", 0.4844, 0.0247, 0.8498], ["O", 0.9123, 0.9769, 0.835], ["Y", 0.4908, 0.6411, 0.2812], ["O", 0.6371, 0.1784, 0.7022], ["Si", 0.809, 0.2331, 0.1749], ["Si", 0.918, 0.1085, 0.6271], ["O", 0.7048, 0.3229, 0.5243], ["Y", 0.5054, 0.7307, 0.594], ["O", 0.0519, 0.0627, 0.6534], ["Y", 0.1731, 0.8705, 0.5866], ["O", 0.4686, 0.7779, 0.4111], ["O", 0.8898, 0.1951, 0.2829], ["O", 0.0178, 0.4727, 0.1023], ["Y", 0.7697, 0.5913, 0.7966], ["O", 0.1739, 0.2748, 0.6568], ["O", 0.3791, 0.4976, 0.876], ["Y", 0.0135, 0.8513, 0.2228], ["O", 0.6567, 0.7197, 0.1706], ["O", 0.4242, 0.5483, 0.0908], ["O", 0.2596, 0.0572, 0.7288], ["O", 0.2092, 0.6628, 0.5153], ["Y", 0.895, 0.3801, 0.5488], ["O", 0.838, 0.7653, 0.7871], ["O", 0.9001, 0.2607, 0.0738], ["Si", 0.7447, 0.2384, 0.7785], ["O", 0.4891, 0.2035, 0.153], ["O", 0.3576, 0.7486, 0.9291], ["Y", 0.5523, 0.7099, 0.9968], ["O", 0.2288, 0.0882, 0.5201], ["O", 0.3438, 0.108, 0.3211], ["O", 0.5611, 0.9909, 0.2369], ["Y", 0.731, 0.9254, 0.7919], ["O", 0.8745, 0.2251, 0.7011], ["O", 0.137, 0.945, 0.9486], ["Y", 0.9573, 0.1054, 0.9566], ["O", 0.0656, 0.7084, 0.0646]]}, "run_times": ["r²SCAN and HSE06 on the channel in our DFT code, 2 runs (3 to 12 atoms): 8 to 30 s each on 16 vCPUs (AMD EPYC, Intel Xeon).", "melt, quench and vibrations of the glass with PET-MAD, 6 runs (106 atoms): 1,943 to 2,225 s each on 4 vCPUs (AMD EPYC).", "r²SCAN relaxation of the glass in our DFT code, 6 runs (106 atoms): 108 to 1,017 s each on 16 vCPUs (AMD EPYC, Intel Xeon).", "levels of the glass in our DFT code, once with HSE06 and twice with dielectric-dependent PBE0, 6 runs (106 atoms): 289 to 596 s each on 16 vCPUs (AMD EPYC, Intel Xeon).", "melt and quench of the film with PET-MAD, 16 runs (126 atoms): 1,366 to 2,150 s each on 4 vCPUs (AMD EPYC).", "relaxation of the sheet on the film with PET-MAD and D3, 16 runs (162 atoms): 492 to 650 s each on 4 vCPUs (AMD EPYC).", "r²SCAN+rVV10 relaxation of the stack in our DFT code, 16 runs (162 atoms): 65 to 199 s each on 16 vCPUs (AMD EPYC, Intel Xeon)."]}